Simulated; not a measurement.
{"formula": "MgCd3Te4", "space_group": "P-43m", "property": "barrier to an atom's migration", "of": {"atom": "Te", "mechanism": "interstitial", "path": "the easiest that leads in all three directions"}, "method": {"name": "r²SCAN+rVV10 in a supercell, on paths from nudged elastic bands in the learned potential PET-MAD", "program": "The DFT code, with UPET 0.3.1 and ASE 3.30 for the paths", "known_error": "For insulators' own interstitials we have compared only four barriers with measurements, and plain r²SCAN was 0.2 to 0.4 eV too low for F in three fluorites, and 0.06 for Ag in AgBr."}, "notes": ["The barrier is the least energy, above the lowest form of one isolated interstitial, at which the hops that were found join into one network in three directions. The energy to make the interstitial, its binding to other defects, and zero-point motion are left out.", "The supercell has 64 atoms and repeats every 13.0 Å, with the crystal's lattice held. The supercell is neutral, but its interstitial may pass charge to the crystal's bands, and a real one may be charged.", "The potential's own values, the hops' lengths, the neighbours at the saddle and the size corrections come from structures that the learned potential PET-MAD relaxed and DFT didn't. The potential was trained on r²SCAN.", "Each energy has its own size correction, for the strain between the defect and its periodic copies, which the potential finds in a cell of 256 atoms.", "For such a defect a potential can be much farther from DFT than for a simple ion in a salt.", "Fixed settings of the search for hops, unless a run says otherwise: BFGS relaxes the defect's forms to 0.015 eV/Å or for 150 steps, whichever comes first. A band starts with 5 to 9 images between its ends, and has springs of 1 eV/Å² and the improved tangent. FIRE moves it to 0.3 eV/Å or for 25 steps, and then, with its top image climbing and looser limits for the others, to 0.04 eV/Å or for 80 steps. A band that passes a resting place is split there. A top image that hasn't settled is then moved on its own, by BFGS. A hop is given up if its ends relax to other places, if over 0.12 eV/Å is left on its top image, or if an atom jumps over 2.2 Å between images. In a larger cell BFGS relaxes each form and saddle to 0.01 eV/Å or for 110 steps, with a saddle kept from moving along its band. Any band still running 120 minutes into the search is stopped, and so is any relaxation at 180 minutes.", "Fixed settings of DFT's correction of a hop: it takes up to 10 quasi-Newton steps, which start from the potential's force constants and move no atom over 0.2 Å. They end once the next is predicted to change the energy by under 0.02 eV, or 0.06 after the last that is allowed, and that change is added. A saddle whose first forces reach 0.15 eV/Å (rms) is also tested by a step off it, if any step is left.", "The values leave out spin–orbit coupling.", "The remaining notes are on the crystal's structure and ground state.", "The gap in r²SCAN+rVV10 is typically 20 to 30% too narrow, by our tests.", "With spin–orbit coupling a gap in r²SCAN+rVV10 is usually too narrow, so it needn't be nearer the real one than the gap without."], "caution": "Some of these results are doubtful; see the notes after them.", "structure": {"cell": {"a": 6.496}, "sites": [["Mg", "1a", 0, 0, 0], ["Cd", "3c", 0, 0.5, 0.5], ["Te", "4e", 0.2472, 0.2472, 0.2472]], "relaxed_in": "r²SCAN+rVV10", "starting_structure": "an ordered model of a disordered alloy, made by putting other elements into a structure from the Materials Project or the Crystallography Open Database and relaxing it with the learned potential PET-OMat"}, "values": {"barrier_in_all_three_directions_eV": 0.36, "hops_calculated_in_DFT": [{"between": "form A and form A", "atoms_move_by_Å": [1.74, 1.42, 1.42], "saddle_above_the_lowest_form_eV": 0.13}, {"between": "form A and form A", "atoms_move_by_Å": [2.03, 0.82], "saddle_above_the_lowest_form_eV": 0.36}, {"between": "form A and form B", "atoms_move_by_Å": [1.94, 0.92], "saddle_above_the_lowest_form_eV": 0.44}], "energy_above_the_lowest_form_eV": {"form A": 0.0, "form B": 0.19}, "neighbours_of_the_atom_that_moves_farthest": {"at_the_limiting_saddle": "1 Mg at 2.75 Å, 1 Cd at 2.76 Å and 1 Te at 2.70 Å", "nearest_other_atom_there": "Te at 3.74 Å", "nearest_Mg_there_had_they_not_moved": "2.54 Å"}, "size_correction_in_the_barrier_eV": -0.01, "by_the_learned_potential_alone": {"barrier_in_all_three_directions_eV": 0.31, "energies_along_the_limiting_hop_without_size_correction_eV": [0.0, 0.05, 0.2, 0.33, 0.2, 0.06, 0.01], "limiting_hop_bows_by_Å": 0.6}}, "ground_state": {"method": "r²SCAN+rVV10", "program": "dft", "energy_above_hull_meV_per_atom": 2, "magnetic_order": "none"}, "notes_on_the_results": {"notes": ["As the potential relaxes it, without DFT, the interstitial can rest in several forms. Form A is a pair of Te atoms 2.79 Å apart, in place of one on a site of Te. Form B, which is 0.12 eV higher, is a pair of Te atoms 2.79 Å apart, in place of one on a site of Te.", "For the lowest interstitial, the limiting saddle, the other form and the other saddles, DFT's energy is that of a structure which the potential relaxed and DFT didn't, since DFT's forces on it were already small.", "The interstitial and the saddle were both started with a spin, and ended with none.", "On the potential's interstitial and saddle, r²SCAN+rVV10 found forces of 0.04 eV/Å (rms), so small that the energy to be gained by relaxing was only estimated.", "The easiest path, which crosses the crystal along ⟨110⟩, or along a like direction in a separate row, takes 0.13 eV, by a calculation that rests partly on structures which only the potential relaxed.", "In the supercell the potential has 0.22 eV for the saddle that limits its own easiest path, and on the same structures, with no atom moved, a second potential, PET-OMat, has 0.12 eV.", "The search follows a limited number of forms and hops, and can miss a lower path. Of 20 candidate hops, 12 were followed to a saddle, and 5 of those proved to be several hops in a row."]}, "run_times": {"this_property": ["The learned potential PET-MAD, relaxations and nudged elastic bands for an interstitial's hops (65 atoms, at least 12 paths, minima and saddles relaxed again with 257 atoms): 12 min on 16 vCPUs (AMD EPYC).", "The learned potential PET-MAD, finite-difference Hessian to precondition DFT's steps, 5 runs (65 atoms): 41 to 66 s each on 4 vCPUs, summing to 4.3 min.", "r²SCAN+rVV10 single point, 5 runs (65 atoms, 1 k-point, spin-polarised): 41 to 48 s each on 16 vCPUs (AMD EPYC), summing to 3.6 min.", "Together these used 4.6 vCPU-hours."]}}